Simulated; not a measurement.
{"formula": "YScO3", "space_group": "Ibca", "property": "core-level shift in X-ray photoemission", "of": {"line": "Y 3d", "reference": "yttrium, in space group 194"}, "method": {"name": "r²SCAN without spin–orbit coupling, with a core electron taken out of one atom in a supercell of 40 atoms, and the valence electrons relaxed (ΔSCF). Our own script subtracts the reference crystal's result", "program": "VASP 6.6.1, with our DFT code and pydefect 0.10.1 for a charged supercell's images", "known_error": "In our tests on 16 lines of oxides with a gap, 11 shifts were 0.4 to 1.5 eV above the measured ones, by 1.1 on average, and the others, which were Ti's and those of the narrow-gap Bi₂O₂Se, were up to 0.8 below them."}, "notes": ["The hole leaves the supercell charged. The screening part includes a correction of +0.64 eV for its periodic images, with the electrons' permittivity of 4.0 that our DFT code gives in r²SCAN.", "Counted from the valence band's top, as the known error's measurements of such crystals are too, a shift tells as much of that top as of the atom's charge. Counted from the Fermi level, as most spectra are, the line would lie higher by up to that top's real distance from the conduction band. The top is r²SCAN's, whose error differs between kinds of state, so a small shift between two crystals with unlike tops may be the functional's.", "The sites of Y are numbered as the structure lists them, and a value without a site is the mean over its atoms.", "A positive shift is a higher binding energy than the reference's. The initial-state part is from the level's depth in the ground state, and the screening part is positive where the hole is screened less well than in the reference. Satellites, vibrations and surfaces are left out.", "The level's depth is from the crystal's own cell, and the screening part from two runs of the supercell with the same settings, with the hole and without. There the hole's atom is a species of its own, and the others may have softer PAW files.", "The reference was calculated at its measured structure.", "The remaining notes are on the crystal's structure and ground state.", "The gap in r²SCAN is typically 20 to 30% too narrow, by our tests."], "caution": "The crystal's structure or ground state is in some doubt; see the notes after the results.", "values": {"binding_energy_from_the_valence_band_top_eV": 154.35, "binding_energy_shift_eV": -1.45, "initial_state_part_eV": -3.87, "screening_part_eV": 2.42, "binding_energy_from_the_valence_band_top_by_site_eV": {"Y1": 154.36, "Y2": 154.33}, "binding_energy_shift_by_site_eV": {"Y1": -1.44, "Y2": -1.47}, "initial_state_part_by_site_eV": {"Y1": -3.86, "Y2": -3.89}, "screening_part_by_site_eV": {"Y1": 2.42, "Y2": 2.42}, "counted_from": "the valence band's top", "reference_counted_from": "the Fermi level"}, "structure": {"cell": {"a": 10.187, "b": 10.213, "c": 10.293}, "sites": [["Y", "8d", 0.25, 0.0322, 0], ["Y", "8e", 0, 0.25, 0.0361], ["Sc", "8b", 0.25, 0.25, 0.25], ["Sc", "8c", 0.4626, 0, 0.25], ["O", "16f", 0.1098, 0.1505, 0.8744], ["O", "16f", 0.1163, 0.1082, 0.1616], ["O", "16f", 0.1577, 0.1224, 0.6182]], "relaxed_in": "r²SCAN", "starting_structure": "an ordered model of a disordered alloy, made by putting other elements into a structure from the Materials Project or the Crystallography Open Database and relaxing it with the learned potential PET-OMat"}, "ground_state": {"method": "r²SCAN", "program": "our DFT code", "energy_above_hull_meV_per_atom": 38, "magnetic_order": "none"}, "notes_on_the_results": {"notes": ["The remaining notes are on the crystal's structure and ground state.", "Another structure of this formula, one from the Materials Project in space group Pnma, lies 23 meV per atom below the crystal."]}, "run_times": {"this_property": ["Our DFT code, r²SCAN DFPT permittivity and Born charges with their ground state (40 atoms, 3×3×3 k-mesh, further k-points of its own for the field's response): 45 s on 16 vCPUs (AMD EPYC).", "pydefect, image-charge correction: 2 s on 4 vCPUs (Intel Xeon).", "Its runs, timed or not, include those on its reference."]}}